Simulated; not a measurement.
{"formula": "Sc6Rh5In", "space_group": "Immm", "property": "Bader charges", "method": {"name": "r²SCAN, with Bader's analysis of the density", "program": "our DFT code", "known_error": "In our tests on over 100 crystals, our DFT code's and VASP's mean charges of an element differed by 0.01 e in the median, and by about 0.3 e at most, in perchlorates, where our DFT code's match a calculation with all the electrons."}, "notes": ["Sites are numbered by element in the order of the structure's list, and are given only where an element's atoms differ by 0.05 e or more.", "A Bader charge is not an oxidation state: in a salt it's usually smaller, and in an alloy it also counts how the atoms share the space.", "Our own script averages the atoms' charges, and gives any maximum of the density on a bond between two like atoms of a non-metal or metalloid to those atoms.", "Electrons between the atoms, as in an electride, count as an atom's unless the density has a maximum there."], "structure": {"cell": {"a": 4.613, "b": 6.552, "c": 13.867}, "sites": [["Sc", "4g", 0, 0.2332, 0], ["Sc", "8l", 0, 0.2574, 0.3274], ["Rh", "2b", 0, 0.5, 0.5], ["Rh", "4i", 0, 0, 0.1672], ["Rh", "4j", 0.5, 0, 0.3358], ["In", "2c", 0.5, 0.5, 0]], "relaxed_in": "r²SCAN", "starting_structure": "a calculated one from the Alexandria database"}, "values": {"mean_charges_e": {"Sc": 1.56, "Rh": -1.7, "In": -0.85}, "charges_of_unlike_sites_e": {"Rh1": -1.76, "Rh2": -1.65, "Rh3": -1.71}, "mean_basin_volumes_Å3": {"Sc": 10.5, "Rh": 24.5, "In": 24.0}}, "ground_state": {"method": "r²SCAN", "program": "our DFT code", "energy_above_hull_meV_per_atom": 71, "magnetic_order": "none"}, "run_times": {"this_property": ["Our DFT code, r²SCAN single point with Bader charges (12 atoms, 432 k-points): 12 s on 16 vCPUs (AMD EPYC)."]}}